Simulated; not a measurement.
{"formula": "MgIr2Si2", "space_group": "I4/mmm", "property": "Bader charges", "method": {"name": "r²SCAN, with Bader's analysis of the density", "program": "our DFT code", "known_error": "In our tests on over 100 crystals, our DFT code's and VASP's mean charges of an element differed by 0.01 e in the median, and by about 0.3 e at most, in perchlorates, where our DFT code's match a calculation with all the electrons."}, "notes": ["A Bader charge is not an oxidation state: in a salt it's usually smaller, and in an alloy it also counts how the atoms share the space.", "Our own script averages the atoms' charges, and gives any maximum of the density on a bond between two like atoms of a non-metal or metalloid to those atoms.", "Electrons between the atoms, as in an electride, count as an atom's unless the density has a maximum there.", "The values leave out spin–orbit coupling."], "caution": "The crystal's structure or ground state is in some doubt; see the notes after the results.", "structure": {"cell": {"a": 4.058, "c": 9.557}, "sites": [["Mg", "2a", 0, 0, 0], ["Ir", "4d", 0, 0.5, 0.25], ["Si", "4e", 0, 0, 0.3786]], "relaxed_in": "r²SCAN", "starting_structure": "a calculated one from the Alexandria database"}, "values": {"mean_charges_e": {"Mg": 1.67, "Ir": -1.81, "Si": 0.98}, "mean_basin_volumes_Å3": {"Mg": 6.3, "Ir": 24.1, "Si": 12.1}}, "ground_state": {"method": "r²SCAN", "program": "our DFT code", "energy_above_hull_meV_per_atom": 48, "magnetic_order": "none"}, "notes_on_the_results": {"notes": ["The remaining notes are on the crystal's structure and ground state.", "Another structure of this formula, one from Alexandria in space group P4/nmm, lies 21 meV per atom below the crystal."]}, "run_times": {"this_property": ["Our DFT code, r²SCAN single point with Bader charges (5 atoms, 1,152 k-points): 17 s on 4 vCPUs (AMD EPYC)."]}}